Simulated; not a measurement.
{"formula": "RbAu2PS4", "space_group": "I222", "property": "Mössbauer parameters", "of": {"nucleus": "197Au"}, "method": {"name": "r²SCAN+rVV10", "program": "dft", "known_error": "Those of linear gold(I) were 11 to 38% too small, and those of square-planar gold(III) up to 1.9 mm/s off, most of all where the measured one is near zero."}, "notes": ["Spin–orbit coupling is left out, which can move the gradients at and beside Au. In our tests it moved some heavy elements' by next to nothing, and Bi's in Bi₂Se₃ by over half.", "The remaining notes are on the crystal's structure and ground state.", "The gap in r²SCAN+rVV10 is typically 20 to 30% too narrow, by our tests."], "values": {"sites": {"Au": {"isomer_shift_mm_per_s": null, "quadrupole_splitting_mm_per_s": -4.9, "Vzz_1e21_V_per_m2": -45.8, "asymmetry": 0.23, "Vzz_axis": "towards a neighbouring S"}}}, "structure": {"cell": {"a": 6.099, "b": 7.841, "c": 8.41}, "sites": [["Rb", "2a", 0, 0, 0], ["Au", "4j", 0, 0.5, 0.174], ["P", "2c", 0, 0, 0.5], ["S", "8k", 0.1832, 0.1613, 0.3565]], "relaxed_in": "r²SCAN+rVV10", "starting_structure": "a calculated one from the Alexandria database"}, "ground_state": {"method": "r²SCAN+rVV10", "program": "dft", "energy_above_hull_meV_per_atom": 44, "magnetic_order": "none"}, "notes_on_the_results": {"notes": ["The parameters are for atoms at rest. Velocities are for the γ ray of 77.3 keV. The splitting has the sign of eQVzz, for the ground level's tabulated quadrupole moment Q of +547 mb (Stone, IAEA, INDC(NDS)-0833, 2021).", "At Au the isomer shift comes out as +1.67 mm/s.", "By Löwdin's projections in the DFT code, Au's d orbitals hold 9.70 electrons, and dxy + dx²−y² − (dxz + dyz)/2 − dz² is +0.22, with z along the axis of Vzz. These counts move charge from anions to cations, so they compare only between sites with like neighbours, and to about 0.03 electron. A positive imbalance makes Vzz more positive, but uneven p orbitals, which aren't counted, often outweigh it.", "The isomer shift is against a source in Pt, from the density at the nucleus by a straight line that is fitted to the measured shifts of 12 sites. It misses those by nearly a fifth of their range, so the shift isn't given as a value."]}, "run_times": {"this_property": ["r²SCAN+rVV10 single point with electric field gradients (8 atoms, 192 k-points): 41 s on 4 vCPUs (Intel Xeon).", "r²SCAN+rVV10 single point (8 atoms, 192 k-points): 40 s on 4 vCPUs (Intel Xeon).", "Together these used 5.4 vCPU-minutes."]}}